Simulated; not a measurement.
{"formula": "CuCo2Se4", "space_group": "Fd-3m", "property": "electric field gradients and quadrupole couplings", "method": {"name": "r²SCAN", "program": "dft", "known_error": "In our tests on 74 crystals, 83 quadrupole couplings of various elements lay typically 10% from the measured ones, and within 25% four times in five, though small ones can be far off."}, "notes": ["The gradients are for atoms at rest. Vzz is the tensor's principal value of largest size. A coupling is the size of eQVzz/h, for the isotope's tabulated quadrupole moment Q (Stone, IAEA, INDC(NDS)-0833, 2021)."], "caution": "Some of these results are doubtful; see the notes after them.", "structure": {"origin_choice": 2, "cell": {"a": 9.953}, "sites": [["Cu", "8a", 0.125, 0.125, 0.125], ["Co", "16d", 0.5, 0.5, 0.5], ["Se", "32e", 0.2619, 0.2619, 0.2619]], "relaxed_in": "r²SCAN", "starting_structure": "a calculated one, made by putting other elements into a structure from the Materials Project or the Crystallography Open Database and relaxing it with the learned potential PET-OMat"}, "values": {"sites": {"Cu": {"Vzz_1e21_V_per_m2": 0.0}, "Co": {"Vzz_1e21_V_per_m2": -2.15, "asymmetry": 0.0, "Vzz_axis": "along ⟨111⟩", "isotope": "59Co", "quadrupole_coupling_size_MHz": 21.8, "highest_NQR_line_MHz": 4.67}, "Se": {"Vzz_1e21_V_per_m2": 1.07, "asymmetry": 0.0}}}, "ground_state": {"method": "r²SCAN", "program": "dft", "energy_above_hull_meV_per_atom": 0, "magnetic_order": "none"}, "notes_on_the_results": {"notes": ["Among the atoms of Co, Vzz lies along 4 different directions.", "By Löwdin's projections, Co's d orbitals hold 7.83 electrons, and dxy + dx²−y² − (dxz + dyz)/2 − dz² is −0.05, with z along the axis of Vzz. These counts move charge from anions to cations, so they compare only between sites with like neighbours, and to about 0.03 electron. A positive imbalance makes Vzz more positive, but uneven p orbitals, which aren't counted, often outweigh it.", "At Se, a coarser mesh of k-points may change the gradient by up to a quarter, or by 0.04 × 10²¹ V/m² where it is small."]}, "run_times": {"this_property": ["r²SCAN single point with electric field gradients, 2 runs (14 atoms): 13 s (7×7×7 k-mesh) and 25 s (9×9×9 k-mesh) on 4 vCPUs (AMD EPYC).", "r²SCAN single point (14 atoms, 7×7×7 k-mesh): 20 s on 4 vCPUs (AMD EPYC).", "Together these used 3.9 vCPU-minutes."]}}